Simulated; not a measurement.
{"formula": "CoSi2", "space_group": "Fm-3m", "property": "dilute substitutional solute", "of": {"solute": "Mo"}, "method": {"name": "r²SCAN supercell, relaxed in a fixed cell and corrected for its strain", "program": "dft", "known_error": "In pure non-magnetic metals, plain r²SCAN missed 22 measured heats of solution by 0.13 eV on average and up to 0.5, 32 changes of volume by 0.6 Å³ and up to 3.8, with transition metals' the worst, and 18 bindings with a vacancy by 0.07 eV and up to 0.2, and all three heats at saturation were 0.3 to 0.7 eV too high; no compound was checked."}, "notes": ["One atom of Mo took the place of one of Si or Co in a supercell of 60 atoms that repeats every 9.9 Å, and the atoms were relaxed in the fixed cell. Each of two unlike sites was calculated.", "No site between the atoms was calculated. Each relaxation kept its starting symmetry, so a lower form with less would have been missed. Zero-point motion and the entropy of vibrations are left out."], "structure": {"cell": {"a": 5.315}, "sites": [["Co", "4a", 0, 0, 0], ["Si", "8c", 0.25, 0.25, 0.25]], "relaxed_in": "r²SCAN", "starting_structure": "a measured one from the Crystallography Open Database"}, "values": {"replaces": "Si", "heat_of_solution_from_its_element_eV": 0.48, "chemical_potential_of_the_replaced_atom_for_that_heat_from_its_element_eV": -0.25, "heat_of_solution_at_saturation_eV": 1.4, "change_of_volume_Å3_per_solute_atom": 6.0, "strongest_binding_with_a_neighbouring_vacancy_that_is_not_rare_at_that_chemical_potential_eV": -0.21, "that_vacancy_is_of": "Co"}, "ground_state": {"method": "r²SCAN", "program": "dft", "energy_above_hull_meV_per_atom": 0, "magnetic_order": "none"}, "notes_on_the_results": {"notes": ["Its heat of solution on Si is 0.48 eV, counted from bcc Mo (space group Im-3m). That is for the growth of the host that favours the solute most, with a chemical potential, counted from the element at 0 K, of −0.25 eV for Si, in equilibrium with solid CoSi from the Materials Project. It would be 2.02 eV on Co, in the growth that favours each. So those differences aren't site preferences. In a growth in which the host is poorest in Si, the Mo prefers the site of Si to that of Co by 2.04 eV. In a growth in which the host is poorest in Co, the Mo prefers the site of Si to that of Co by 1.30 eV. At saturation the heat on Si is 1.40 eV, with chemical potentials, counted from the elements at 0 K, of −0.92 eV for Mo and −0.25 eV for Si, in equilibrium with solid CoSi from the Materials Project and solid MoSi₂ from the Materials Project. The higher that is, the less dissolves.", "Relaxing moves the nearest atoms: 4 Co by 0.01 Å outwards on average; 6 Si by 0.04 Å outwards on average. By the cell's stress and the host's bulk modulus, each atom of Mo would swell the crystal by 6.0 Å³, or 48% of a mean atom's volume. For the fixed cell's strain, 0.02 eV has been taken off its energy there. The Mo has next to no moment.", "Its binding energy with a vacancy of Co at 2.30 Å is −0.21 eV, so they repel. There the Mo, which is on Si, moves 0.38 Å towards the empty site, which is 17% of the way. With other neighbours it is −0.32 eV for Si at 2.66 Å. Each is counted from the solute and the vacancy in cells of their own, with every cell corrected for its strain. A lone vacancy takes 1.30 eV on Co and 2.09 eV on Si, in the growth for which the heat of solution is given. A kind that takes over 0.3 eV more than the cheapest is rare, and its binding doesn't count."]}, "run_times": {"this_property": ["Choice of a supercell: 4 s on 16 vCPUs (Intel Xeon).", "r²SCAN single point, 7 runs: from 14 s (3 atoms, 3,840 k-points) to 9.5 min (59 atoms, 192 k-points) on 4 vCPUs, summing to 16 min.", "r²SCAN single point, 10 runs: from 32 s (60 atoms, 3×3×3 k-mesh, spin-polarised) to 4.4 min (59 atoms, 192 k-points) on 16 vCPUs (AMD EPYC), summing to 18 min.", "r²SCAN relaxation in a fixed cell, 9 runs (3×3×3 k-mesh): from 21 s (60 atoms, 5 steps) to 86 s (59 atoms, 7 steps) on 16 vCPUs, summing to 7.2 min.", "r²SCAN relaxation in a fixed cell (59 atoms, 3×3×3 k-mesh, 4 steps): 3 s on one H100 GPU.", "r²SCAN relaxation in a fixed cell, 2 runs (60 atoms, 3×3×3 k-mesh): 65 s (5 steps) and 79 s (4 steps) on 4 vCPUs.", "Together these used 7.9 vCPU-hours and 3 s of an H100.", "Its runs, timed or not, include those on the perfect crystal, but not any shared ones behind its elements' energies and its competing phases."]}}